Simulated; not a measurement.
{"formula": "NaPb2BiSe4", "space_group": "P2/m", "property": "Bader charges", "method": {"name": "r²SCAN+rVV10, with Bader's analysis of the density", "program": "our DFT code", "known_error": "In our tests on over 100 crystals, our DFT code's and VASP's mean charges of an element differed by 0.01 e in the median, and by about 0.3 e at most, in perchlorates, where our DFT code's match a calculation with all the electrons."}, "notes": ["Sites are numbered by element in the order of the structure's list, and are given only where an element's atoms differ by 0.05 e or more.", "A Bader charge is not an oxidation state: in a salt it's usually smaller, and in an alloy it also counts how the atoms share the space.", "Our own script averages the atoms' charges, and gives any maximum of the density on a bond between two like atoms of a non-metal or metalloid to those atoms.", "The values leave out spin–orbit coupling.", "The remaining notes are on the crystal's structure and ground state.", "Without spin–orbit coupling, the gap in r²SCAN+rVV10 of a compound of Pb, Bi or Po can be far wider than the real one, as it is in PbTe and Bi₂Te₃.", "With spin–orbit coupling a gap in r²SCAN+rVV10 is usually too narrow, so it needn't be nearer the real one than the gap without."], "structure": {"cell": {"a": 7.347, "b": 4.265, "c": 7.373, "beta": 108.75}, "sites": [["Na", "1a", 0, 0, 0], ["Pb", "1e", 0.5, 0.5, 0], ["Pb", "1g", 0.5, 0, 0.5], ["Bi", "1f", 0, 0.5, 0.5], ["Se", "2m", 0.2361, 0, 0.747], ["Se", "2n", 0.2411, 0.5, 0.2502]], "relaxed_in": "r²SCAN+rVV10", "starting_structure": "a calculated one from the Alexandria database"}, "values": {"mean_charges_e": {"Na": 0.85, "Pb": 0.95, "Bi": 1.14, "Se": -0.97}, "charges_of_unlike_sites_e": {"Se1": -0.93, "Se2": -1.01}, "mean_basin_volumes_Å3": {"Na": 9.3, "Pb": 25.3, "Bi": 24.2, "Se": 33.6}}, "ground_state": {"method": "r²SCAN+rVV10", "program": "our DFT code", "energy_above_hull_meV_per_atom": 31, "magnetic_order": "none"}, "notes_on_the_results": {"notes": ["The remaining notes are on the crystal's structure and ground state.", "Spin–orbit coupling takes the ground state's density of states at the Fermi level from 0.00 to 0.02 per eV per atom."]}, "run_times": {"this_property": ["Our DFT code, r²SCAN+rVV10 single point with Bader charges (8 atoms, 180 k-points): 25 s on 4 vCPUs (Intel Xeon)."]}}